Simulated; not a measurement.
{"formula": "Mg2ZnTe3", "space_group": "Cc", "property": "point defect", "of": {"defect": "Al on Mg's site", "site": ["Mg", "4a", 0, 0.0841, 0]}, "method": {"name": "DD-RSH-CAM supercell at one k-point, with the atoms held where r²SCAN+rVV10 left them after a search in PBEsol, and corrected for its size", "program": "VASP 6.6.1, with our DFT code for the band gap and the permittivities, and pydefect 0.10.1 for the correction", "known_error": "Seventeen donors' levels were 0.19 eV from measured ones on average, but the six deeper than 0.1 eV were 0.4 off and the worst 1.7."}, "notes": ["VASP then ran DD-RSH-CAM on four of the defect's structures and on the perfect cell, with the atoms held. Those are the states that were stable in r²SCAN or might become so, and the hybrid hasn't tested any other charge. The valence-band top is the perfect cell's highest level, moved by r²SCAN's step from its k-point to the true top, and the gap of 3.5 eV is DD-RSH-CAM's by our DFT code. These values leave out spin–orbit coupling, which narrows the ground state's gap by 0.25 eV. DD-RSH-CAM's share of exact exchange falls from 100% at short range to 17% at long range, which is the inverse of the crystal's electronic permittivity, and is half way between at 0.4 Å.", "Only the nearest neighbours are listed, so longer bonds may be left out.", "The remaining notes are on the crystal's structure and ground state.", "The gap in r²SCAN+rVV10 is typically 20 to 30% too narrow, by our tests.", "With spin–orbit coupling a gap in r²SCAN+rVV10 is usually too narrow, so it needn't be nearer the real one than the gap without."], "structure": {"cell": {"a": 7.737, "b": 13.444, "c": 7.714, "beta": 109.17}, "sites": [["Mg", "4a", 0, 0.0841, 0], ["Mg", "4a", 0.0006, 0.253, 0.5006], ["Zn", "4a", 0.0012, 0.4199, 0.0014], ["Te", "4a", 0.3633, 0.4159, 0.1189], ["Te", "4a", 0.3799, 0.2421, 0.6199], ["Te", "4a", 0.3824, 0.077, 0.1364]], "relaxed_in": "r²SCAN+rVV10", "starting_structure": "a calculated one from the Alexandria database"}, "values": {"host_band_gap_eV": 3.54, "stable_charges": [1, -1], "transition_levels": [{"charges": "+1/-1", "above_valence_band_eV": 2.85, "below_conduction_band_eV": 0.69}]}, "ground_state": {"method": "r²SCAN+rVV10", "program": "our DFT code", "energy_above_hull_meV_per_atom": 14, "magnetic_order": "none"}, "notes_on_the_results": {"notes": ["Charges from +1 to −1 were calculated, in a supercell of 48 atoms whose images lie 11.8 Å apart. There, at one mean-value k-point, away from Γ, VASP relaxed 13 defect structures with PBEsol, and then, with r²SCAN+rVV10, the best at each charge that the defect held. A relaxation stops, often at its first step in the second functional, once it is predicted to gain under 4 meV more in the first or 8 meV in the second, and that gain is counted. One that runs out of steps may have up to 50 meV left. The size correction (after Kumagai and Oba) uses a static permittivity of 8.2. Of two sites it is on the one that is lowest at a charge of +1, by 0.00 eV in PBEsol. Its other charges were started only there, and on another site its levels may differ.", "As the Fermi level rises through the gap, the defect's charge goes from +1 to −1. (+1/−1) lies 2.85 eV above the valence-band top and 0.69 eV below the conduction-band bottom. It takes more than one electron at once (negative U), and there the charge 0 lies 0.20 eV higher.", "Counting from the valence-band top, the study from r²SCAN+rVV10's energies, in HSE06's gap of 2.9 eV, has (+1/0) at 2.46 eV; (0/−1) at 2.54 eV. That puts (+1/0) 0.47 eV and (0/−1) 0.39 eV below HSE06's conduction-band bottom. That study's energy at a charge of 0 isn't plain r²SCAN's, whose self-interaction tends to spread a carrier. The trapped electron's energy is taken from its orbital, as calculated in the same structure without that carrier. Not all of that study's levels are settled.", "At a charge of +1, it has 4 Te at 2.66 Å, where Mg had 4 Te at 2.78 Å. At a charge of −1, it has 3 Te at 2.76 to 2.86 Å and 2 Mg at 2.99 Å, where Mg had 4 Te at 2.78 Å (of which 1 Te is now 4.20 Å away), and lies 1.8 Å off the site.", "With self-interaction taken out, the study in r²SCAN traps an electron 0.47 eV from the conduction-band bottom, at a charge of 0. Methods can differ by half an eV or more on such a carrier, even on one structure."]}, "run_times": {"this_property": ["Our DFT code, r²SCAN DFPT permittivity and Born charges with their ground state (12 atoms, 36 k-points, further k-points of its own for the field's response): 7.0 min on 4 vCPUs (Intel Xeon Platinum 8259CL).", "Our DFT code, RPA@r²SCAN dielectric matrix at one q-point with its ground state (12 atoms, 1 k-point, 1,581 empty bands, 150 eV screening cutoff): 90 s on 16 vCPUs (Intel Xeon).", "Our DFT code, DD-RSH-CAM single point (12 atoms, 3×3×3 k-mesh): 69 s on 16 vCPUs (AMD EPYC).", "Our DFT code, DD-RSH-CAM's screened stand-in single point with band energies (12 atoms, 3×3×3 k-mesh, bands at 3 k-points): 2.5 min on 16 vCPUs (Intel Xeon 6975P-C).", "Our DFT code, r²SCAN single point, 2 runs (12 atoms): 28 s (3×3×3 k-mesh) and 40 s (5×5×5 k-mesh) on 4 vCPUs.", "Our DFT code, r²SCAN single point with band energies, 3 runs (12 atoms): from 17 s (4×4×4 k-mesh, bands at 4 k-points) to 2.6 min (3×3×3 k-mesh, bands at 80 k-points) on 4 vCPUs, summing to 3.2 min.", "Our DFT code, HSE06 single point with band energies (12 atoms, 3×3×3 k-mesh, bands at 3 k-points): 75 s on 16 vCPUs (AMD EPYC).", "Our DFT code, r²SCAN DFPT Γ-point phonons, permittivity and Born charges with their ground state (12 atoms, 36 k-points, further k-points of its own for the field's response): 8.8 min on 4 vCPUs (Intel Xeon Platinum 8259CL).", "pydefect, finite-size charge corrections, 19 runs: 2 to 4 s each on 4 vCPUs (AMD EPYC), summing to 56 s.", "Its runs, timed or not, include those on the perfect crystal, and the semilocal search for the defect's structures."]}}